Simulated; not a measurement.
{"formula": "MoNi12Al3", "space_group": "P4/mmm", "property": "orbital make-up of the electronic states", "method": {"name": "r²SCAN, with Löwdin's projections of the states", "program": "our DFT code", "known_error": "In our tests on 61 crystals, our DFT code and VASP agreed within 0.05 eV on a centre and 1 point on a share nine times in ten, but another choice of orbitals often changes a share by 10 to 60% of itself, and typically moves a centre by 0.1 eV, or by 0.3 for an early metal's d and 0.7 for a metal's p."}, "notes": ["Our DFT code projects the states on free atoms' orbitals, made orthogonal by Löwdin's method, and our own script averages over energy, so counts and shares are approximate.", "A shell's centre is the mean energy of the middle 80% of its filled states, over all its element's atoms, and its marks are the means around their 10% and 90% points. Its count includes its share of the bonds, so a formally empty shell has one too.", "Energies are from the Fermi level, and states are counted down to −12 eV, or −17 for Mo 4d and Al 3p. A shell may have gaps between its marks, so its centre is a mean and needn't be a level. Weight in a distant band can pull a mark far out, and the centre too.", "Densities of states are of both spins, and are converged to about 5%, except beside narrow peaks and in dips. Those at the Fermi level are averaged over about 0.1 eV, so beside a steep edge they take in its tail.", "The rest of the states lies in shells that aren't named, such as most elements' outer s, or in no orbital, as between the atoms. Most metals' empty p shells aren't projected on, so their neighbours' counts and shares take in part of that weight."], "caution": "The crystal's structure or ground state is in some doubt; see the notes after the results.", "structure": {"cell": {"a": 3.547, "c": 14.119}, "sites": [["Mo", "1a", 0, 0, 0], ["Ni", "1c", 0.5, 0.5, 0], ["Ni", "1d", 0.5, 0.5, 0.5], ["Ni", "2h", 0.5, 0.5, 0.2511], ["Ni", "4i", 0, 0.5, 0.1259], ["Ni", "4i", 0, 0.5, 0.3768], ["Al", "1b", 0, 0, 0.5], ["Al", "2g", 0, 0, 0.256]], "relaxed_in": "r²SCAN", "starting_structure": "a calculated one from the Alexandria database"}, "values": {"filled_shells": {"Mo 4d": {"electrons_per_atom": 5.3, "centre_eV": -3.9, "lower_mark_eV": -5.7, "upper_mark_eV": -1.3}, "Ni 3d": {"electrons_per_atom": 8.9, "centre_eV": -2.17, "lower_mark_eV": -4.1, "upper_mark_eV": -0.8}, "Al 3p": {"electrons_per_atom": 2.4, "centre_eV": -4.37, "lower_mark_eV": -7.4, "upper_mark_eV": -1.8}}, "states_at_the_fermi_level_per_eV_per_atom": 0.43, "mean_states_per_eV_per_atom_in_ranges_from_the_fermi_level": {"−1.5 to 0 eV": 1.64, "−0.3 to 0 eV": 0.51, "0 to 0.3 eV": 0.54, "0 to 1.5 eV": 0.6}, "shares_at_the_fermi_level_percent": {"Ni 3d": 79, "Mo 4d": 12, "Al 3p": 4, "the rest": 5}, "states_at_the_fermi_level_per_eV_per_atom_of_its_element": {"Mo 4d": 0.81, "Ni 3d": 0.45, "Al 3p": 0.095}}, "ground_state": {"method": "r²SCAN", "program": "our DFT code", "energy_above_hull_meV_per_atom": 0, "magnetic_order": "ferromagnetic", "kind_of_order_is_decided_in_this_method": false}, "notes_on_the_results": {"notes": ["Within 1.5 eV of the Fermi level the density of states, per eV and atom and averaged over about 0.1 eV, is highest (2.65) at −1.30 eV. Within 1.5 eV of the Fermi level it is lowest (0.33) at the upper end of that range.", "The remaining notes are on the crystal's structure and ground state.", "The magnetic order is undecided, since the lowest states are too close to rank with confidence. DFT often gives a metal weak moments that the real one lacks, so this one's may not be real."]}, "run_times": {"this_property": ["Our DFT code, r²SCAN single point with density of states (16 atoms, 300 k-points, 1,805-point k-mesh for the density of states, spin-polarised): 74 s on 16 vCPUs (AMD EPYC)."]}}